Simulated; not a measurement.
{"formula": "CsSnCl3", "space_group": "Pm-3m", "property": "cell", "units": {"volume": "Å³ per atom", "a": "Å"}, "notes": ["A calculated cell leaves out zero-point and thermal expansion, unless its method names them.", "The starting structure is a calculated one from the Materials Project, with 5 atoms in the primitive cell.", "A method without structure_from relaxed the crystal itself. Its time sums all of its runs on this crystal, with any search of magnetic orders. A method with structure_from starts from that ground state, whose runs its time leaves out, and so does one with relaxed_again_from, which then relaxes the crystal by its own method. Runs on elements and free atoms, which many crystals share, are mostly left out too. Machines differ, so like runs' times can differ severalfold. K-points are counted before symmetry."], "calculated": {"the local density approximation": [{"method": "LDA", "program": "our DFT code", "values": {"volume": 31.79, "a": 5.417}, "vCPU_hours": 0.047, "longest_run": "Our DFT code, LDA single point with band energies (5 atoms, 128 k-points, bands at 48 k-points): 9 s on 4 vCPUs (Intel Xeon)"}], "GGAs": [{"method": "AM05", "program": "VASP 6.6.1", "values": {"volume": 34.59, "a": 5.572}}, {"method": "BLYP", "program": "our DFT code", "values": {"volume": 37.98, "a": 5.748}, "vCPU_hours": 0.042, "longest_run": "Our DFT code, BLYP relaxation (5 atoms, 256 k-points, 3 steps): 11 s on 4 vCPUs (Intel Xeon)"}, {"method": "PBE", "program": "VASP 6.6.1", "values": {"volume": 35.7, "a": 5.631}}, {"method": "PBE", "program": "our DFT code", "values": {"volume": 35.7, "a": 5.631}, "vCPU_hours": 0.044, "longest_run": "Our DFT code, PBE relaxation (5 atoms, 256 k-points, 4 steps): 11 s on 4 vCPUs (Intel Xeon)"}, {"method": "PBEsol", "program": "our DFT code", "values": {"volume": 33.51, "a": 5.513}, "vCPU_hours": 0.042, "longest_run": "Our DFT code, PBEsol single point with band energies (5 atoms, 128 k-points, bands at 48 k-points): 10 s on 4 vCPUs (Intel Xeon)"}, {"method": "PBEsol", "program": "VASP 6.6.1", "values": {"volume": 33.57, "a": 5.516}}, {"method": "revPBE", "program": "our DFT code", "values": {"volume": 37.58, "a": 5.728}, "vCPU_hours": 0.048, "longest_run": "Our DFT code, revPBE relaxation (5 atoms, 256 k-points, 4 steps): 16 s on 4 vCPUs (Intel Xeon)"}, {"method": "RPBE", "program": "our DFT code", "values": {"volume": 38.08, "a": 5.753}, "vCPU_hours": 0.047, "longest_run": "Our DFT code, RPBE relaxation (5 atoms, 256 k-points, 4 steps): 12 s on 4 vCPUs (Intel Xeon)"}], "GGAs with dispersion forces": [{"method": "BEEF-vdW", "program": "VASP 6.6.1", "values": {"volume": 36.77, "a": 5.686}}, {"method": "optB86b-vdW", "program": "VASP 6.6.1", "values": {"volume": 34.01, "a": 5.54}}, {"method": "optB88-vdW", "program": "VASP 6.6.1", "values": {"volume": 34.4, "a": 5.561}}, {"method": "PBE+D3", "program": "our DFT code", "values": {"volume": 34.43, "a": 5.563}, "vCPU_hours": 0.054, "longest_run": "Our DFT code, PBE+D3 relaxation (5 atoms, 256 k-points, 4 steps): 16 s on 4 vCPUs (Intel Xeon)"}, {"method": "rev-vdW-DF2", "program": "VASP 6.6.1", "values": {"volume": 34.25, "a": 5.553}}, {"method": "revPBE+D3", "program": "our DFT code", "values": {"volume": 35.06, "a": 5.597}, "vCPU_hours": 0.048, "longest_run": "Our DFT code, revPBE+D3 relaxation (5 atoms, 256 k-points, 4 steps): 16 s on 4 vCPUs (Intel Xeon)"}, {"method": "rVV10", "program": "VASP 6.6.1", "values": {"volume": 34.67, "a": 5.576}}, {"method": "vdW-DF-cx", "program": "VASP 6.6.1", "values": {"volume": 33.9, "a": 5.534}}, {"method": "vdW-DF2", "program": "VASP 6.6.1", "values": {"volume": 37.13, "a": 5.704}}, {"method": "vdW-DF3-opt2", "program": "VASP 6.6.1", "values": {"volume": 33.87, "a": 5.533}}], "meta-GGAs": [{"method": "LAK", "program": "VASP 6.6.1", "values": {"volume": 35.46, "a": 5.618}}, {"method": "MS2", "program": "VASP 6.6.1", "values": {"volume": 35.15, "a": 5.601}}, {"method": "r²SCAN", "program": "our DFT code", "values": {"volume": 34.48, "a": 5.565}, "vCPU_hours": 0.037, "longest_run": "Our DFT code, r²SCAN single point with band energies (5 atoms, 128 k-points, bands at 48 k-points): 8 s on 4 vCPUs (Intel Xeon)"}, {"method": "r²SCAN", "program": "VASP 6.6.1", "values": {"volume": 34.55, "a": 5.57}}, {"method": "r²SCAN", "program": "ABINIT 10.8.3", "values": {"volume": 34.52, "a": 5.568}}, {"method": "r²SCAN+D3", "program": "our DFT code", "values": {"volume": 33.91, "a": 5.535}, "vCPU_hours": 0.053, "longest_run": "Our DFT code, r²SCAN+D3 relaxation (5 atoms, 256 k-points, 4 steps): 12 s on 4 vCPUs (Intel Xeon)"}, {"method": "r²SCAN+D4", "program": "our DFT code", "values": {"volume": 34.09, "a": 5.544}, "vCPU_hours": 0.046, "longest_run": "Our DFT code, r²SCAN+D4 single point with band energies (5 atoms, 128 k-points, bands at 48 k-points): 10 s on 4 vCPUs (Intel Xeon)"}, {"method": "r²SCAN+rVV10", "program": "our DFT code", "values": {"volume": 33.65, "a": 5.521}, "vCPU_hours": 0.043, "longest_run": "Our DFT code, r²SCAN+rVV10 relaxation (5 atoms, 108 k-points, 5 steps): 8 s on 4 vCPUs (Intel Xeon 6975P-C)"}, {"method": "SCAN", "program": "VASP 6.6.1", "values": {"volume": 34.19, "a": 5.55}}], "hybrid functionals": [{"method": "B3LYP", "program": "our DFT code", "values": {"volume": 36.96, "a": 5.696}, "vCPU_hours": 0.29, "longest_run": "Our DFT code, B3LYP relaxation (5 atoms, 54 k-points, 5 steps): 30 s on 16 vCPUs (Intel Xeon)"}, {"method": "HSE06", "program": "our DFT code", "notes": ["If this is a halide perovskite, that gap is far too narrow: in our tests by 0.5 eV with germanium, and in static cubic cells by 1.1 to 2.1 with tin and 1.5 with lead."], "values": {"volume": 35.17, "a": 5.603}, "vCPU_hours": 0.22, "longest_run": "Our DFT code, HSE06 single point with band energies (5 atoms, 5×5×5 k-mesh, bands at 1 k-point): 17 s on 16 vCPUs (Intel Xeon)"}, {"method": "HSE06", "program": "VASP 6.6.1", "values": {"volume": 35.11, "a": 5.599}}, {"method": "HSE06+D3", "program": "our DFT code", "values": {"volume": 33.65, "a": 5.521}, "vCPU_hours": 0.18, "longest_run": "Our DFT code, HSE06+D3 relaxation (5 atoms, 54 k-points, 2 steps): 15 s on 16 vCPUs (Intel Xeon)"}, {"method": "HSEsol", "program": "our DFT code", "values": {"volume": 33.63, "a": 5.519}, "vCPU_hours": 0.23, "longest_run": "Our DFT code, HSEsol relaxation (5 atoms, 54 k-points, 4 steps): 31 s on 16 vCPUs (AMD EPYC)"}, {"method": "PBE0", "program": "our DFT code", "values": {"volume": 35.18, "a": 5.603}, "vCPU_hours": 0.19, "longest_run": "Our DFT code, PBE0 relaxation (5 atoms, 54 k-points, 4 steps): 18 s on 16 vCPUs (Intel Xeon)"}, {"method": "r²SCAN0", "program": "our DFT code", "values": {"volume": 34.48, "a": 5.565}, "vCPU_hours": 0.22, "longest_run": "Our DFT code, r²SCAN0 single point (5 atoms, 5×5×5 k-mesh): 15 s on 16 vCPUs (Intel Xeon)"}, {"method": "r²SCANh", "program": "our DFT code", "values": {"volume": 34.48, "a": 5.565}, "vCPU_hours": 0.23, "longest_run": "Our DFT code, r²SCANh single point with band energies (5 atoms, 5×5×5 k-mesh, bands at 1 k-point): 17 s on 16 vCPUs (Intel Xeon)"}]}, "without_a_value": [{"methods": ["revTPSS in VASP"], "why": "Our set-up doesn't run it."}, {"methods": ["r²SCAN-L in VASP"], "why": "Our set-up doesn't run it."}, {"methods": ["OFR2 in VASP"], "why": "Our set-up doesn't run it."}]}